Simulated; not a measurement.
{"formula": "Y2RhSb", "space_group": "P2_1/m", "property": "Mössbauer parameters", "of": {"nucleus": "121Sb"}, "method": {"name": "r²SCAN", "program": "dft", "known_error": "In our tests its isomer shifts missed 16 measured ones by 0.5 mm/s on average, and its quadrupole couplings missed 83 measured ones of various elements, three of them Sb's, by 10% in the median."}, "notes": ["The parameters are for atoms at rest. Velocities are for the γ ray of 37.13 keV. The coupling is eQVzz, for the ground level's tabulated quadrupole moment Q of −543 mb (Stone, IAEA, INDC(NDS)-0833, 2021).", "The isomer shift is against InSb, from the density at the nucleus by a straight line that is fitted to the measured shifts of 16 sites. In our tests that line put InSb itself at +0.47 mm/s, and not at zero. How well it ranks similar crystals hasn't been tested.", "Spin–orbit coupling is left out, which can move the gradients at and beside Sb. In our tests it moved some heavy elements' by next to nothing, and Bi's in Bi₂Se₃ by over half."], "structure": {"cell": {"a": 6.084, "b": 4.277, "c": 8.128, "beta": 111.74}, "sites": [["Y", "2e", 0.17, 0.25, 0.4015], ["Y", "2e", 0.7472, 0.25, 0.9516], ["Rh", "2e", 0.1286, 0.25, 0.789], ["Sb", "2e", 0.6133, 0.25, 0.2918]], "relaxed_in": "r²SCAN", "starting_structure": "a calculated one from the Alexandria database"}, "values": {"sites": {"Sb": {"isomer_shift_mm_per_s": 1.57, "quadrupole_coupling_mm_per_s": 1.42, "Vzz_1e21_V_per_m2": -3.24, "asymmetry": 0.04, "Vzz_axis": "towards a neighbouring Y"}}}, "ground_state": {"method": "r²SCAN", "program": "dft", "energy_above_hull_meV_per_atom": 64, "magnetic_order": "none"}, "notes_on_the_results": {"notes": ["By Löwdin's projections, Sb's valence shell holds 1.52 s and 3.94 p electrons, of which the p orbital along the axis of Vzz holds 1.34 electrons, and the two across it 1.30 each on average. These counts move charge from anions to cations, so they compare only between sites with like neighbours, and to about 0.03 electron. In our tests an imbalance of under 0.2 electron followed the gradient poorly. In a few test crystals an s electron was worth about −19 mm/s of shift, and a p electron +1."]}, "run_times": {"this_property": ["r²SCAN single point with electric field gradients, 2 runs (8 atoms): 20 s (972 k-points) and 29 s (2,112 k-points) on 16 vCPUs (AMD EPYC).", "r²SCAN single point (8 atoms, 480 k-points): 14 s on 16 vCPUs (AMD EPYC).", "Together these used 17 vCPU-minutes."]}}